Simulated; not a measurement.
{"formula": "OsOF5", "space_group": "Pna2_1", "property": "refractive index and optical absorption", "method": {"name": "r²SCAN+rVV10 by independent particles, moved to HSE06's gap, without excitons, local fields, phonons or spin–orbit coupling", "program": "dft", "known_error": "We have no test on magnets, and in our tests on 54 other crystals with direct gaps over 1.2 eV, it missed the refractive index measured below the gap by 3% on average."}, "notes": ["Spin–orbit coupling, which is left out, may change the gap and this spectrum.", "The onsets share the error of HSE06's gap. In our one test on a magnet of a 4d or 5d metal HSE06's gap was about 2 eV wider than the measured one, and in 44 magnetic insulators of 3d metals it missed by 0.7 eV on average.", "The remaining notes are on the crystal's structure and ground state.", "Without a U, the gap in r²SCAN+rVV10 of a compound with moments on an open d shell can be several times too narrow.", "With spin–orbit coupling a gap in r²SCAN+rVV10 is usually too narrow, so it needn't be nearer the real one than the gap without.", "The magnetic orders were compared without spin–orbit coupling, which is strong on Os, and can change which is lowest.", "r²SCAN+rVV10 can choose the wrong magnetic order, or give one to a crystal that really has none."], "caution": "Some of these results are doubtful; see the notes after them.", "structure": {"cell": {"a": 9.044, "b": 4.834, "c": 8.332}, "sites": [["Os", "4a", 0.1305, 0.0751, 0], ["O", "4a", 0.2357, 0.9343, 0.1418], ["F", "4a", -0.0001, 0.7818, 0.9858], ["F", "4a", 0.0022, 0.2524, 0.139], ["F", "4a", 0.013, 0.2317, 0.838], ["F", "4a", 0.2377, 0.4009, 0.9847], ["F", "4a", 0.2385, 0.9317, 0.8303]], "relaxed_in": "r²SCAN+rVV10", "starting_structure": "a measured one from the Crystallography Open Database"}, "values": {"refractive_index_at_long_wavelengths": 1.89, "electronic_permittivity": 3.58, "refractive_index_at_589_nm": 1.96, "refractive_index_at_589_nm_by_polarisation": {"along a": 1.96, "along b": 1.91, "along c": 2.01}, "birefringence_at_long_wavelengths": 0.092, "birefringence_at_589_nm": 0.096, "abbe_number": 14, "onset_of_direct_absorption_at_1_per_μm_eV": 2.9, "onset_above_band_gap_eV": 0.14, "onset_of_direct_absorption_at_10_per_μm_eV": 2.99, "direct_absorption_at_589_nm_per_μm": 0, "efficiency_of_an_ideal_solar_cell_0.5_μm_thick_by_direct_absorption_percent": 3.4}, "ground_state": {"method": "r²SCAN+rVV10", "program": "dft", "energy_above_hull_meV_per_atom": 0, "magnetic_order": "ferromagnetic", "kind_of_order_is_decided_in_this_method": false}, "notes_on_the_results": {"notes": ["Every transition is moved up by 1.50 eV, which makes the least direct gap 2.83 eV, as in HSE06. The band gap in HSE06 is 2.77 eV, and without a phonon or the flip of a spin nothing is absorbed between the two.", "The transition across r²SCAN+rVV10's least direct gap, at Γ, is forbidden or nearly so: its Kane energy 2|p|²/m is under 0.01 eV. The first transition at that point whose mean Kane energy is 1 eV or more lies 2.59 eV higher.", "The polarisations' onsets lie close together: their spread, from where one reaches 1 per μm to where all do, is 0.01 eV.", "Up to 10 eV, the mean ε₂, smoothed by 0.1 eV, has peaks of 1.0 at 3.1 eV and 11 at 5.8 eV.", "Sunlight (AM1.5G) offers 3.4 mA/cm² above the band gap of 2.77 eV, of which a film 500 nm thick on a mirror, with no reflection at its front, absorbs 1.5 by direct transitions. With only the radiative loss of a perfect absorber with that gap, a film's efficiency would be 3.4%. That is as uncertain as the absorption near the edge.", "The shift exceeds the gap that it corrects, so the strength of the absorption near the edge is uncertain. Where that absorption is strong, the index is uncertain too, even at long wavelengths. In a magnet one shift for all transitions is crude, and those within an ion's own shell, which colour many such crystals, are missing. If p, d or f levels of Os form a band edge, spin–orbit coupling mixes them, which can brighten a weak or forbidden transition, though not one that parity forbids.", "The remaining notes are on the crystal's structure and ground state.", "Its volume ends 6% smaller than in the measured structure from which it began. The calculation leaves out thermal and zero-point expansion.", "The magnetic order is undecided, since the lowest states are too close to rank with confidence.", "The gap depends on the order: in r²SCAN+rVV10 and on the same k-points, another state, with opposed spins and no net moment, has a gap that is 0.06 eV wider."]}, "run_times": {"this_property": ["HSE06 single point with band energies (28 atoms, 45 k-points, bands at 9 k-points, spin-polarised): 85 s on 16 vCPUs (AMD EPYC).", "r²SCAN+rVV10 single point with independent-particle optics (28 atoms, 108 k-points, 216 bands, k·p interpolation between the k-points, spin-polarised): 2.7 min on 16 vCPUs (Intel Xeon).", "r²SCAN+rVV10 single point with independent-particle optics (28 atoms, 108 k-points, 1 k-point for the optics, 56 empty bands, spin-polarised): 77 s on 16 vCPUs (AMD EPYC).", "Together these used 86 vCPU-minutes."]}}